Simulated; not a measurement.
{"formula": "La7Ru2Au2", "space_group": "Imm2", "property": "Bader charges", "method": {"name": "r²SCAN, with Bader's analysis of the density", "program": "our DFT code", "known_error": "In our tests on over 100 crystals, our DFT code's and VASP's mean charges of an element differed by 0.01 e in the median, and by about 0.3 e at most, in perchlorates, where our DFT code's match a calculation with all the electrons."}, "notes": ["Sites are numbered by element in the order of the structure's list, and are given only where an element's atoms differ by 0.05 e or more.", "A Bader charge is not an oxidation state: in a salt it's usually smaller, and in an alloy it also counts how the atoms share the space.", "Our own script averages the atoms' charges, and gives any maximum of the density on a bond between two like atoms of a non-metal or metalloid to those atoms.", "Electrons between the atoms, as in an electride, count as an atom's unless the density has a maximum there.", "The values leave out spin–orbit coupling."], "caution": "The crystal's structure or ground state is in some doubt; see the notes after the results.", "structure": {"cell": {"a": 4.093, "b": 15.968, "c": 9.868}, "sites": [["La", "2a", 0, 0, 0], ["La", "4d", 0, 0.1227, 0.4105], ["La", "4d", 0, 0.3157, 0.6061], ["La", "4d", 0, 0.3603, 0.2455], ["Ru", "4d", 0, 0.2555, 0.9701], ["Au", "2a", 0, 0, 0.6709], ["Au", "2b", 0, 0.5, 0.7501]], "relaxed_in": "r²SCAN", "starting_structure": "a calculated one from the Alexandria database"}, "values": {"mean_charges_e": {"La": 1.02, "Ru": -1.94, "Au": -1.62}, "charges_of_unlike_sites_e": {"La1": 0.91, "La2": 1.17, "La3": 0.78, "La4": 1.16, "Au1": -1.68, "Au2": -1.56}, "mean_basin_volumes_Å3": {"La": 26.9, "Ru": 32.2, "Au": 35.0}}, "ground_state": {"method": "r²SCAN", "program": "our DFT code", "energy_above_hull_meV_per_atom": 88, "magnetic_order": "ferromagnetic", "kind_of_order_is_decided_in_this_method": false}, "notes_on_the_results": {"notes": ["The remaining notes are on the crystal's structure and ground state.", "The crystal's relaxation moved far from the starting structure.", "The magnetic order is undecided, since the lowest states are too close to rank with confidence. DFT often gives a metal weak moments that the real one lacks, so this one's may not be real."]}, "run_times": {"this_property": ["Our DFT code, r²SCAN single point with Bader charges (11 atoms, 288 k-points, spin-polarised): 2.1 min on 16 vCPUs (AMD EPYC)."]}}